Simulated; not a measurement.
{"formula": "Sr2Ca2Sb2S", "space_group": "I4/mmm", "property": "large polarons", "method": {"name": "r²SCAN+rVV10, by Fröhlich's model and Feynman's solution of it, from the band masses, the Born charges and the vibrations at Γ, with the response to a field in r²SCAN", "program": "dft", "known_error": "In our tests on six simple semiconductors and halides, the electrons' coupling lay within 20% of the value that follows from measurements in five (listed by Devreese, arXiv:cond-mat/0004497) and was half of it in CuCl (whose measured phonon we took from memory), and holes, edges of d or f bands and compounds of Pb, Bi or Po weren't tested."}, "notes": ["Spin–orbit coupling is left out. Where an edge is made of the levels of Sb, other than s levels, it can change that carrier's mass severalfold, and the other values change with the mass.", "Masses are in electron masses, at the polar phonons' energy from each band edge, and α is the Fröhlich coupling. The model leaves out short-range forces, which can trap a carrier whatever its α.", "Here k is in the reciprocal vectors of the cell that is given.", "The remaining notes are on the crystal's structure and ground state.", "Without spin–orbit coupling, a narrow gap in r²SCAN+rVV10 of a compound of Sb, Te, Hg or Tl can be too wide as well as too narrow.", "With spin–orbit coupling a gap in r²SCAN+rVV10 is usually too narrow, so it needn't be nearer the real one than the gap without."], "caution": "Some of these results are doubtful; see the notes after them.", "structure": {"cell": {"a": 5.161, "c": 17.11}, "sites": [["Sr", "4e", 0, 0, 0.1751], ["Ca", "4c", 0, 0.5, 0], ["Sb", "4e", 0, 0, 0.3691], ["S", "2a", 0, 0, 0]], "relaxed_in": "r²SCAN+rVV10", "starting_structure": "a calculated one from the Alexandria database"}, "values": {"electron_frohlich_coupling": 1.32, "electron_polaron_binding_meV": 25, "electron_polaron_mass_m_e": 0.38, "hole_frohlich_coupling": 2.09, "hole_polaron_binding_meV": 38, "hole_polaron_mass_m_e": 0.84, "mean_longitudinal_polar_phonon_meV": 18}, "ground_state": {"method": "r²SCAN+rVV10", "program": "dft", "energy_above_hull_meV_per_atom": 22, "magnetic_order": "none"}, "notes_on_the_results": {"notes": ["ε∞ is 7.97 and ε₀ is 26.3, and 1/ε∞ − 1/ε₀, as a mean over directions, is 0.0857. The longitudinal polar modes that screen most lie between 8 and 27 meV. One mean stands for them only roughly.", "Electrons, at the zone-boundary point k = (0, 0, 1): the conductivity mass is 0.28, and α uses ⟨√m⟩² = 0.31. Summed over the polar modes, α is 1.32, and with a mean phonon of 18 meV the length √(ħ/2mω) is 25.8 Å. The polaron is bound by 24.6 meV, and its mass is 0.38. With the band's anisotropy, the coupling adds to the polaron's mass, to first order, as α = 1.54 would in a round band. By direction and band, the masses run from about 0.20 to 0.99 or more, so one mass stands for them only roughly.", "Holes, at Γ: the conductivity mass is 0.45, and α uses ⟨√m⟩² = 0.71. Summed over the polar modes, α is 2.09, and with a mean phonon of 18 meV the length √(ħ/2mω) is 17.4 Å. The polaron is bound by 38.4 meV, and its mass is 0.84. With the band's anisotropy, the coupling adds to the polaron's mass, to first order, as α = 3.20 would in a round band. By direction and band, the masses run from about 0.15 to 2.2 or more, so one mass stands for them only roughly.", "Each band within 0.12 eV of an edge is calculated out to 0.4 Å⁻¹ from it, and interpolated smoothly between the calculated directions. The conductivity mass is from the carriers' mean squared speed in those bands, by Boltzmann's weights. Their kT is set to two fifths of the phonons' energy, so that a parabolic band's current would be carried at that energy.", "For the coupling and the range of masses, a band is taken as a parabola in each direction, which understates α and the polaron's mass where it flattens further out. Where it doesn't reach the phonons' energy, the parabola is fitted where it comes nearest to that, and is rough. In the coupling, a split-off band counts by its Boltzmann factor at 300 K, or is left out if it's over 0.04 eV away and flat in some direction. A polaron's mass is the conductivity mass times the factor that Feynman's whole solution gives for the ellipsoid that best fits its band.", "With so narrow a calculated gap, ε∞ and a light band's mass can be far off, and the polarons' values with them."]}, "run_times": {"this_property": ["r²SCAN+rVV10 finite-difference Γ-point phonons with their ground state (7 atoms, 100 k-points): 17 s on 16 vCPUs (AMD EPYC).", "r²SCAN DFPT permittivity and Born charges with their ground state (7 atoms, 100 k-points, further k-points of its own for the field's response): 29 s on 16 vCPUs (Intel Xeon).", "r²SCAN+rVV10 single point with band energies, 2 runs (7 atoms, 75 k-points, bands at 49 k-points): 12 to 26 s each on 4 vCPUs (Intel Xeon).", "Together these used 15 vCPU-minutes."]}}